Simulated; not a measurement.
{"formula": "La2MgGa", "space_group": "Cmcm", "property": "relaxed structure and formation energy", "method": {"name": "r²SCAN", "program": "dft", "known_error": "On alloys and other crystals with few anions or none in our tests, it missed measured formation enthalpies by 0.05 eV per atom and volumes by 1.5% on average. Its competing phases and elements may have used any of our builds. Put on one zero, their energies agreed within 0.13 meV per atom in nine of ten, but about one magnetic run in fifty ended in another state."}, "notes": ["A learned potential took the relaxation's first steps, and DFT finished it. No distortion of lower symmetry was looked for, except any that an order of spins or orbitals brings, so the crystal may be unstable against one.", "The hull is built from a list of measured and predicted phases of these elements, in the same method. Most of those were relaxed by a learned potential and then loosely by DFT, which in a few left the potential's cell as it was.", "The states at the Fermi level are averaged over about 0.1 eV.", "The formation energy is relative to double hcp La, hcp Mg and α-Ga."], "structure": {"cell": {"a": 9.407, "b": 8.239, "c": 5.77}, "sites": [["La", "8g", 0.1687, 0.3546, 0.25], ["Mg", "4a", 0, 0, 0], ["Ga", "4c", 0, 0.6992, 0.25]], "relaxed_in": "r²SCAN", "before_relaxation": {"source": "a guess, made by putting other elements into another crystal's structure, and relaxing or resizing it with learned potentials", "space_group": "Cmcm", "cell": {"a": 9.336, "b": 8.168, "c": 5.813}, "sites": [["La", "8g", 0.1654, 0.3618, 0.25], ["Mg", "4a", 0, 0, 0], ["Ga", "4c", 0, 0.7069, 0.25]]}}, "values": {"formation_energy_eV_per_atom": -0.427, "energy_above_hull_meV_per_atom": 0, "cohesive_energy_eV_per_atom": 3.53, "band_gap_eV": 0.0, "states_at_fermi_level_per_eV_per_atom": 0.74, "unenhanced_sommerfeld_coefficient_mJ_per_K2_per_mol_of_atoms": 1.74, "density_g_per_cm3": 5.52, "volume_Å3_per_atom": 27.95, "magnetic_order": "none", "dimensions_of_bonding": 3, "is_polar": false, "nearest_neighbours_Å": {"Mg–Ga": 2.87, "La–La": 3.17}, "neighbours": {"La": "5 La (1 at 3.17, 2 at 3.69 and 2 at 3.75 Å), 4 Ga (1 at 3.25, 2 at 3.32 and 1 at 3.37 Å) and 4 Mg (2 at 3.62 and 2 at 3.64 Å)", "Mg": "2 Ga at 2.87 Å, 2 Mg at 2.89 Å and 8 La (4 at 3.62 and 4 at 3.64 Å) [icosahedron]", "Ga": "2 Mg at 2.87 Å (60° apart) and 8 La (2 at 3.25, 4 at 3.32 and 2 at 3.37 Å)"}, "lowest_mixture_of_other_formulas": [{"formula": "La5Ga3", "space_group": "P4/ncc", "share_of_atoms": 0.571, "formation_energy_eV_per_atom": -0.557, "structure_is_from": "the Materials Project"}, {"formula": "LaMg2", "space_group": "Fd-3m", "share_of_atoms": 0.321, "formation_energy_eV_per_atom": -0.15, "structure_is_from": "the Materials Project"}, {"formula": "LaMgGa", "space_group": "P-62m", "share_of_atoms": 0.107, "formation_energy_eV_per_atom": -0.548, "structure_is_from": "the Materials Project"}], "energy_above_that_mixture_meV_per_atom": -1}, "notes_on_the_results": {"notes": ["Learned potentials relaxed some other structures of this formula and put them higher, and DFT didn't calculate them. The nearest is in space group Fm-3m, and is estimated to lie about 65 meV per atom higher.", "The relaxed crystal is itself among the listed phases, one built by analogy with a form of Ba₂MgGa.", "No lower state came from starting with parallel or opposed spins."]}, "run_times": {"relaxation_and_ground_state": ["The learned potential PET-MAD, first guess at the structure, which DFT may not use (8 atoms): 14 s on 4 vCPUs (AMD EPYC).", "r²SCAN single point, 10 runs (8 atoms): from 9 s (160 k-points, light settings) to 30 s (150 k-points, spin-polarised, light settings) on 4 vCPUs (AMD EPYC), summing to 3.1 min.", "r²SCAN single point, 2 runs (16 atoms, 80 k-points, spin-polarised, light settings): 8 to 13 s each on 16 vCPUs (AMD EPYC).", "r²SCAN relaxation (8 atoms, 180 k-points, 6 steps): 11 s on 16 vCPUs (AMD EPYC).", "r²SCAN single point with band energies (8 atoms, 200 k-points, bands at 180 k-points): 8 s on 16 vCPUs (AMD EPYC).", "Together these used 24 vCPU-minutes."]}}